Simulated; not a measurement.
{"formula": "CeHf3O8", "space_group": "P1", "property": "a calculation that gave no result", "of": {"calculation": "a search for hops corrected by DFT", "settings": {"ion": "O", "by": "vacancy", "directions": 1}}, "method": {"name": "a search for hops corrected by DFT, for the crystal as relaxed in r²SCAN", "program": "UPET 0.3.1, and the DFT code"}, "notes": ["The remaining notes are on the crystal's structure and ground state.", "The gap in r²SCAN is typically 20 to 30% too narrow, by our tests.", "With spin–orbit coupling a gap in r²SCAN is usually too narrow, so it needn't be nearer the real one than the gap without."], "structure": {"cell": {"a": 5.154, "b": 5.175, "c": 5.311, "alpha": 91.42, "beta": 90.39, "gamma": 91.58}, "sites": [["Ce", "1a", 0, 0, 0], ["Hf", "1a", 0.0246, 0.5139, 0.4563], ["Hf", "1a", 0.4815, 0.5132, 0.9538], ["Hf", "1a", 0.4838, 0.0194, 0.513], ["O", "1a", 0.2192, 0.2694, 0.705], ["O", "1a", 0.244, 0.7559, 0.74], ["O", "1a", 0.2951, 0.7592, 0.2535], ["O", "1a", 0.2996, 0.2706, 0.2233], ["O", "1a", 0.6626, 0.1782, 0.8456], ["O", "1a", 0.7218, 0.6904, 0.6495], ["O", "1a", 0.8116, 0.6293, 0.1434], ["O", "1a", 0.8166, 0.1615, 0.365]], "relaxed_in": "r²SCAN", "starting_structure": "an ordered model of a disordered alloy, made by putting other elements into a structure from the Materials Project or the Crystallography Open Database and relaxing it with the learned potential PET-OMat"}, "ground_state": {"method": "r²SCAN", "program": "dft", "energy_above_hull_meV_per_atom": 56, "magnetic_order": "none"}, "notes_on_the_results": {"notes": ["No barrier is given for O by vacancies, since one candidate hop's saddle wasn't reached or wasn't sought, and the learned potential's rough energy halfway along it leaves open that this hop gives a lower path. The search ran in the learned potential PET-OMat, in a supercell of 48 atoms that repeats every 8.9 Å, with the crystal's lattice held. The vacancy is made by removing O²⁻, against a uniform background charge. As the potential relaxes it in this supercell, without DFT, the vacancy is lowest at O6. It is 0.14 eV higher at O5, 0.24 eV higher at O1, 0.25 eV higher at O4 and 0.76 eV higher at O7. A plain vacancy at O3 or O8 isn't stable. In r²SCAN, O6 is the lowest, and O4 is 0.32 eV higher, O5 is 0.41 eV higher, O1 is 0.43 eV higher, O7 is 0.77 eV higher and O2 is 1.12 eV higher. Energies are counted from the vacancy's lowest form, and the potential's values, in the same supercell, are in brackets. Those come from structures that the potential relaxed and DFT didn't. The vacancy's hops calculated in r²SCAN are one from O5 to O1, of 2.46 Å, with its saddle at 0.53 eV (0.26); one from O6 to O5, of 2.88 Å, at 0.60 eV (0.43); one from O6 to O5, of 2.73 Å, at 0.72 eV (0.65); one from O4 to O1, of 2.59 Å in the ac plane, at 0.86 eV (0.62); one from O4 to O5, of 2.79 Å, at 0.92 eV (0.63). The potential's own energies, on structures that it relaxed and DFT didn't, give 0.63 eV in this supercell. Taken as they stand, DFT's give a path along b at 0.72 eV. That figure fails a check, so it may be far off, and doesn't count as a value. The potential's own figures are also in doubt, since the vacancy's forms shift against each other by 0.37 eV between supercells of 48 and 288 atoms. Within one search, any second potential only recalculates the energies, with no atom moved, and its figures aren't given here."]}, "run_times": {"this_calculation": ["The learned potential PET-OMat, relaxations and nudged elastic bands for a vacancy's hops (47 atoms, at least 41 paths, minima and saddles relaxed again with 287 atoms): 48 min on 16 vCPUs (Intel Xeon).", "The learned potential PET-OMat, finite-difference Hessian to precondition DFT's steps, 11 runs (47 atoms): 32 to 53 s each on 4 vCPUs (AMD EPYC), summing to 8.5 min.", "r²SCAN single point, 48 runs (47 atoms, 1 k-point, charged cell): 26 to 56 s each on 4 vCPUs, summing to 29 min.", "Together these used 15 vCPU-hours."]}}